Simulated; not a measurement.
{"formula": "PuSb2", "space_group": "Cmce", "property": "magnetic ground state among collinear orders", "method": {"name": "r²SCAN+rVV10", "program": "dft", "known_error": "On compounds of Ce, Yb and the actinides in our tests, it told rightly whether a magnet has a net moment or is an antiferromagnet in 29 of 41, and gave moments to 30 of 43 that have no magnetic order."}, "notes": ["The moments are spins alone, and a site's is that within a sphere whose radius is about 0.4 of its atom's shortest bond.", "The values with spin–orbit coupling rest on a further run, with no atom moved and the spins started along c. All the others leave it out.", "A partly filled 5f shell has several states in r²SCAN, and a calculation can end in one that is up to 0.1 eV per atom above the lowest, with another gap and another ranking of the magnetic orders. In our tests, r²SCAN's volumes for metals with moments on plutonium ran from 6% too small to 10% too large.", "The moments on plutonium are the spins alone, without the orbital moment, which opposes the spin and is usually as large or larger. The real moments on plutonium, and their order, may be quite different, and in many such metals they vanish. With five 5f electrons plutonium's real moment is about 1 μB at most, and with six it is zero, so a larger spin here doesn't mean a larger real moment.", "The fillings of the 5f orbitals in these states weren't compared, so some of the difference between them may not be a coupling of the spins.", "DFT can miss strong correlation in the 5f bands of plutonium, so the real states at the Fermi level may be quite different.", "r²SCAN+rVV10 can give a metal moments that are too large, or that the real one lacks, and can choose the wrong order."], "caution": "Some of these results are doubtful; see the notes after them.", "structure": {"cell": {"a": 6.202, "b": 6.107, "c": 17.607}, "sites": [["Pu", "8f", 0, 0.1389, 0.1087], ["Sb", "8e", 0.25, 0.3796, 0.25], ["Sb", "8f", 0, 0.1424, 0.4351]], "relaxed_in": "r²SCAN+rVV10", "starting_structure": "a calculated one from the Materials Project"}, "values": {"magnetic_order": "antiferromagnetic", "kind_of_order_is_decided_in_this_method": true, "net_moment_μB_per_formula_unit": 0.0, "site_moments_μB": {"Pu": [4.95, -4.95]}, "with_spin_orbit": {"sizes_of_spin_moments_μB": {"Pu": 4.72}}, "without_it_on_the_same_k_points": {"sizes_of_spin_moments_μB": {"Pu": 4.95}}, "list_of_orders": [{"order": "the ground state's order (spins opposed in none of the Pu–Pu pairs at 4.21 Å, all at 4.36 Å, none at 5.84 Å and 2/3 at 5.86 Å)", "energy_meV_per_magnetic_atom": -41}, {"order": "spins opposed in none of the Pu–Pu pairs at 4.21 Å, all at 4.36 Å, all at 5.84 Å and none at 5.86 Å", "energy_meV_per_magnetic_atom": -39}, {"order": "spins opposed in none of the Pu–Pu pairs at 4.21 Å, half at 4.36 Å, half at 5.84 Å and 2/3 at 5.86 Å", "energy_meV_per_magnetic_atom": -30}, {"order": "spins opposed in all of the Pu–Pu pairs at 4.21 Å, all at 4.36 Å, none at 5.84 Å and all at 5.86 Å", "energy_meV_per_magnetic_atom": -29}, {"order": "parallel spins", "energy_meV_per_magnetic_atom": 0}]}, "ground_state": {"method": "r²SCAN+rVV10", "program": "dft", "energy_above_hull_meV_per_atom": 0}, "notes_on_the_results": {"notes": ["By their coarse meshes of k-points, the list's energies can be several meV off.", "One compound that might be among its lowest competing phases, Pu₂Sb₅ (structure by analogy, space group P2_1/m, with 28 atoms in its primitive cell), went uncalculated, so the energy above the hull may be too low.", "Learned potentials relaxed some other structures of this formula and put them higher, and DFT didn't calculate them, so one may still be lower.", "Spins are parallel out to 4.19 Å, and opposed in all of the Pu–Pu pairs at 4.35 Å and in all at 5.11 Å. The spins form alternating (100) layers, 3.1 Å apart.", "This is the lowest state found from 11 collinear starts. The list's distances and energies, per Pu, are from rougher runs with fewer k-points, on the structure relaxed from parallel spins. With the two compared states relaxed and with the full k-points, this state lies 53 meV per Pu below parallel spins. The list leaves out further states, from −28 up."]}}